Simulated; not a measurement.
{"formula": "Gd2Ti2O5S2", "space_group": "I4/mmm", "property": "electric field gradients and quadrupole couplings", "method": {"name": "r²SCAN", "program": "dft", "known_error": "In our tests on 74 crystals, none a known magnet or with a U, 83 quadrupole couplings lay typically 10% from the measured ones, but small ones can be far off, and in four salts with nearly degenerate d orbitals Fe's Mössbauer splittings were mostly 1.6 to 3 times too large."}, "notes": ["The gradients are for atoms at rest. Vzz is the tensor's principal value of largest size. A coupling is the size of eQVzz/h, for the isotope's tabulated quadrupole moment Q (Stone, IAEA, INDC(NDS)-0833, 2021). A site's number counts its element's sites in the structure's order.", "Spin–orbit coupling is left out, which can move the gradients at and beside Gd. In our tests it moved some heavy elements' by next to nothing, and Bi's in Bi₂Se₃ by over half.", "The gradient at Gd is less sure than the known error says: in our tests on three metals, Gd's was 0.4 to 1.6 times the measured one.", "The gradients are those of the magnetic state, whose order, uneven filling of the orbitals or slight distortion can give a site a gradient or an asymmetry that the structure's symmetry forbids. Where it makes a site's atoms differ, the largest is given. An NQR line leaves out the hyperfine field of that order, which would split it.", "The remaining notes are on the crystal's structure and ground state.", "The gap in r²SCAN is typically 20 to 30% too narrow, by our tests.", "r²SCAN can choose the wrong magnetic order, or give one to a crystal that really has none."], "structure": {"cell": {"a": 3.795, "c": 23.057}, "sites": [["Gd", "4e", 0, 0, 0.3339], ["Ti", "4e", 0, 0, 0.0779], ["O", "2a", 0, 0, 0], ["O", "8g", 0, 0.5, 0.098], ["S", "4e", 0, 0, 0.2041]], "relaxed_in": "r²SCAN", "starting_structure": "a calculated one, made by putting other elements into a structure from the Materials Project or the Crystallography Open Database and relaxing it with the learned potential PET-OMat"}, "values": {"sites": {"Gd": {"Vzz_1e21_V_per_m2": 5.57, "asymmetry": 0.0, "isotope": "155Gd", "quadrupole_coupling_size_MHz": 171, "highest_NQR_line_MHz": 85.6}, "Ti": {"Vzz_1e21_V_per_m2": 2.76, "asymmetry": 0.0, "Vzz_axis": "along c (towards a neighbouring O)", "isotope": "49Ti", "quadrupole_coupling_size_MHz": 16.5, "highest_NQR_line_MHz": 3.53}, "O1": {"Vzz_1e21_V_per_m2": 1.9, "asymmetry": 0.0, "isotope": "17O", "quadrupole_coupling_size_MHz": 1.17, "highest_NQR_line_MHz": 0.352}, "O2": {"Vzz_1e21_V_per_m2": 3.11, "asymmetry": 0.26, "isotope": "17O", "quadrupole_coupling_size_MHz": 1.93, "highest_NQR_line_MHz": 0.57}, "S": {"Vzz_1e21_V_per_m2": 0.97, "asymmetry": 0.01, "isotope": "33S", "quadrupole_coupling_size_MHz": 1.64, "highest_NQR_line_MHz": 0.818}}}, "ground_state": {"method": "r²SCAN", "program": "dft", "energy_above_hull_meV_per_atom": 0, "magnetic_order": "antiferromagnetic"}, "run_times": {"this_property": ["r²SCAN single point with electric field gradients (22 atoms, 196 k-points, spin-polarised): 53 s on 16 vCPUs (Intel Xeon)."]}}